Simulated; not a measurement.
{"formula": "ScCoSi", "space_group": "Pnma", "property": "electric field gradients and quadrupole couplings", "method": {"name": "r²SCAN", "program": "dft", "known_error": "In our tests on 74 crystals, none a known magnet or with a U, 83 quadrupole couplings lay typically 10% from the measured ones, but small ones can be far off, and in four salts with nearly degenerate d orbitals Fe's Mössbauer splittings were mostly 1.6 to 3 times too large."}, "notes": ["The gradients are for atoms at rest. Vzz is the tensor's principal value of largest size. A coupling is the size of eQVzz/h, for the isotope's tabulated quadrupole moment Q (Stone, IAEA, INDC(NDS)-0833, 2021).", "The gradients are those of the magnetic state, whose order, uneven filling of the orbitals or slight distortion can give a site a gradient or an asymmetry that the structure's symmetry forbids. Where it makes a site's atoms differ, the largest is given. An NQR line leaves out the hyperfine field of that order, which would split it."], "caution": "Some of these results are doubtful; see the notes after them.", "structure": {"cell": {"a": 6.444, "b": 3.979, "c": 6.789}, "sites": [["Sc", "4c", 0.0107, 0.25, 0.1958], ["Co", "4c", 0.349, 0.25, 0.9408], ["Si", "4c", 0.2048, 0.25, 0.6105]], "relaxed_in": "r²SCAN", "starting_structure": "a calculated one from the Materials Project"}, "values": {"sites": {"Sc": {"Vzz_1e21_V_per_m2": -2.29, "asymmetry": 0.59, "Vzz_axis": "towards a neighbouring Co", "isotope": "45Sc", "quadrupole_coupling_size_MHz": 12.2, "highest_NQR_line_MHz": 2.51}, "Co": {"Vzz_1e21_V_per_m2": -5.22, "asymmetry": 0.75, "isotope": "59Co", "quadrupole_coupling_size_MHz": 53.0, "highest_NQR_line_MHz": 10.7}, "Si": {"Vzz_1e21_V_per_m2": 2.24, "asymmetry": 0.55}}}, "ground_state": {"method": "r²SCAN", "program": "dft", "energy_above_hull_meV_per_atom": 0, "magnetic_order": "antiferromagnetic"}, "notes_on_the_results": {"notes": ["At Co and Si, a coarser mesh of k-points may change the gradient by up to a quarter, or by 0.04 × 10²¹ V/m² where it is small.", "The remaining notes are on the crystal's structure and ground state.", "DFT often gives a metal weak moments that the real one lacks, so this one's may not be real."]}, "run_times": {"this_property": ["r²SCAN single point with electric field gradients, 2 runs (24 atoms, spin-polarised): 66 s (256 k-points) and 3.3 min (560 k-points) on 16 vCPUs."]}}